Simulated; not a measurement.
{"formula": "ScZrTa2C4", "space_group": "I4/mmm", "property": "relaxed structure and formation energy", "method": {"name": "r²SCAN", "program": "dft", "known_error": "On alloys and other crystals with few anions or none in our tests, it missed measured formation enthalpies by 0.05 eV per atom and volumes by 1.5% on average. Its competing phases and elements may have used any of our builds. Put on one zero, their energies agreed within 0.13 meV per atom in nine of ten, but about one magnetic run in fifty ended in another state."}, "notes": ["A learned potential took the relaxation's first steps, and DFT finished it. No distortion of lower symmetry was looked for, except any that an order of spins or orbitals brings, so the crystal may be unstable against one.", "The values with spin–orbit coupling rest on a further run, with no atom moved. All the others leave it out.", "The hull is built from a list of measured and predicted phases of these elements, in the same method. Most of those were relaxed by a learned potential and then loosely by DFT, which in a few left the potential's cell as it was.", "In our tests the cohesive energies of 22 transition metals missed by 0.4 eV per atom on average, and a compound carries its elements' errors in proportion.", "The states at the Fermi level are averaged over about 0.1 eV.", "A label such as C1 counts that element's sites, in the structure's order.", "Our list of phases has no other structure of this formula, so none was compared."], "values": {"formation_energy_eV_per_atom": -0.836, "energy_above_hull_meV_per_atom": 39, "cohesive_energy_eV_per_atom": 7.85, "band_gap_eV": 0.0, "states_at_fermi_level_per_eV_per_atom": 0.19, "unenhanced_sommerfeld_coefficient_mJ_per_K2_per_mol_of_atoms": 0.44, "density_g_per_cm3": 9.64, "volume_Å3_per_atom": 11.76, "magnetic_order": "none", "formation_energy_with_spin_orbit_eV_per_atom": -0.832, "band_gap_with_spin_orbit_eV": 0.0, "states_at_fermi_level_with_spin_orbit_per_eV_per_atom": 0.19, "dimensions_of_bonding": 3, "is_polar": false, "nearest_neighbours_Å": {"Sc–C": 2.26, "Ta–C": 2.26, "Zr–C": 2.27}, "neighbours": {"Sc": "6 C (2 at 2.26 and 4 at 2.28 Å), 8 Ta at 3.21 Å and 4 Zr at 3.22 Å [ScC₆ octahedron]", "Zr": "6 C (2 at 2.27 and 4 at 2.28 Å), 8 Ta at 3.21 Å and 4 Sc at 3.22 Å [ZrC₆ octahedron]", "Ta": "6 C (2 at 2.26 and 4 at 2.28 Å), 4 Sc at 3.21 Å, 4 Zr at 3.21 Å and 4 Ta at 3.22 Å [TaC₆ octahedron]", "C1": "2 Ta at 2.26 Å, 2 Sc at 2.28 Å and 2 Zr at 2.28 Å", "C2": "1 Sc at 2.26 Å, 1 Zr at 2.27 Å and 4 Ta at 2.28 Å"}, "lowest_mixture_of_other_formulas": [{"formula": "ScTa2C3", "space_group": "Immm", "share_of_atoms": 0.45, "formation_energy_eV_per_atom": -0.83, "structure_is_from": "Alexandria"}, {"formula": "Zr5TaC6", "space_group": "C2/m", "share_of_atoms": 0.3, "formation_energy_eV_per_atom": -0.979, "structure_is_from": "Alexandria"}, {"formula": "Sc2Ta3C5", "space_group": "C2/m", "share_of_atoms": 0.25, "formation_energy_eV_per_atom": -0.83, "structure_is_from": "our own calculations"}], "energy_above_that_mixture_meV_per_atom": 39}, "structure": {"cell": {"a": 4.558, "c": 9.056}, "sites": [["Sc", "2a", 0, 0, 0], ["Zr", "2b", 0, 0, 0.5], ["Ta", "4d", 0, 0.5, 0.25], ["C", "4c", 0, 0.5, 0], ["C", "4e", 0, 0, 0.2494]], "relaxed_in": "r²SCAN", "before_relaxation": {"source": "a calculated one from the Alexandria database", "space_group": "I4/mmm", "cell": {"a": 4.579, "c": 9.064}, "sites": [["Sc", "2a", 0, 0, 0], ["Zr", "2b", 0, 0, 0.5], ["Ta", "4d", 0, 0.5, 0.25], ["C", "4c", 0, 0.5, 0], ["C", "4e", 0, 0, 0.2491]]}}, "notes_on_the_results": {"notes": ["Through its 6 C, Sc shares edges with 4 Zr and 8 Ta, and corners with 4 Sc (Sc–C–Sc 180°) and 2 Zr. Through its 6 C, Zr shares edges with 4 Sc and 8 Ta, and corners with 2 Sc and 4 Zr (Zr–C–Zr 180°). Through its 6 C, Ta shares edges with 4 Sc, 4 Zr and 4 Ta, and corners with 6 Ta (Ta–C–Ta 180°).", "The formation energy is relative to hcp Sc (ferromagnetic in r²SCAN, unlike the real metal; the moments lower that metal by about 40 meV per Sc atom), ω-Zr (lower in r²SCAN than its usual form), bcc Ta and graphite.", "No lower state came from starting with parallel spins."]}, "run_times": {"relaxation_and_ground_state": ["The learned potential PET-MAD, first guess at the structure, which DFT may not use (8 atoms): 13 s on 4 vCPUs (AMD EPYC).", "r²SCAN single point, 5 runs (8 atoms): from 5 s (400 k-points, light settings) to 12 s (972 k-points) on 4 vCPUs (AMD EPYC), summing to 42 s.", "r²SCAN relaxation (8 atoms, 400 k-points, 5 steps): 11 s on 4 vCPUs (AMD EPYC).", "r²SCAN relaxation (8 atoms, 972 k-points, 4 steps): 7 s on 16 vCPUs (AMD EPYC).", "r²SCAN single point with band energies (8 atoms, 432 k-points, bands at 194 k-points): 13 s on 4 vCPUs (AMD EPYC).", "r²SCAN single point with density of states (8 atoms, 245 k-points, 1,960-point k-mesh for the density of states): 10 s on 4 vCPUs (AMD EPYC).", "r²SCAN+SOC single point with density of states (8 atoms, 245 k-points, 1,960-point k-mesh for the density of states): 14 s on 16 vCPUs (AMD EPYC).", "Together these used 12 vCPU-minutes."]}}